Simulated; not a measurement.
{"series": "decomposition of an adsorbed fragment, as the site changes (reaction: BCl* → B* + Cl*; crystal: Ge; face: (001)-2×1; cover of the other sites: none)", "what_changes": "the site", "about": "These values are gathered from the members' own records, and the series may have further members that aren't given here. A pair of members is compared in the methods that have both. The methods disagree on it if two put it in opposite orders, each by more than any stated margin, and it's otherwise too close to tell if one is within that margin. Signs are counted likewise. A percentage is null where the mean size is within the margin. Agreement between methods doesn't show that they're right.", "quantities": [{"quantity": "the barrier from the lowest earlier minimum on the surface to the saddle, in eV", "methods_and_checks": ["Plane-wave PAW DFT on slabs in the DFT code, with no zero-point terms. A learned potential proposed the structures, r²SCAN+rVV10 converged them, and any other method is a single point on those. This sort of step missed our check against measurements. Against a barrier that we estimated from the measured lifetime of SiH₃ on Si(001) and an assumed prefactor, with zero-point terms added and the lowest of our mechanisms, r²SCAN+rVV10 was 0.34 eV too low (36% of its size). On the same structures the error was 0.34 eV (37%) in HSE06-D3(BJ), 0.53 eV (56%) in rev-vdW-DF2, 0.40 eV (43%) in RPBE. RPBE has no dispersion term, so can put a state that dispersion binds, as it does a large adsorbed molecule, far too high. The methods' agreement is therefore also counted without it."], "members": [{"member": "bridging neighbouring atoms of two dimers in one row (Ge and Ge)", "note": "Its own record lists a doubt.", "r²SCAN+rVV10": 1.46, "HSE06-D3(BJ)": 1.58, "rev-vdW-DF2": 1.4, "RPBE": 1.38}, {"member": "bridging the two atoms of one dimer (Ge and Ge)", "r²SCAN+rVV10": 1.27, "HSE06-D3(BJ)": 1.23, "rev-vdW-DF2": 1.08, "RPBE": 1.19}], "agreement": {"margin": 0.03, "all methods but RPBE": {"on_each_member's_sign": {"agree": 2, "disagree": 0}, "on_each_pair's_order": {"agree": 1, "disagree": 0}}, "all methods": {"on_each_member's_sign": {"agree": 2, "disagree": 0}, "on_each_pair's_order": {"agree": 1, "disagree": 0}}, "HSE06-D3(BJ) against r²SCAN+rVV10": {"on_each_member's_sign": {"agree": 2, "disagree": 0}, "on_each_pair's_order": {"agree": 1, "disagree": 0}, "mean_difference": 0.04, "mean_absolute_difference_as_percent_of_the_mean_size": 5.9, "mean_absolute_difference_in_changes_between_members_as_percent_of_their_mean_size": 84.2}, "rev-vdW-DF2 against r²SCAN+rVV10": {"on_each_member's_sign": {"agree": 2, "disagree": 0}, "on_each_pair's_order": {"agree": 1, "disagree": 0}, "mean_difference": -0.125, "mean_absolute_difference_as_percent_of_the_mean_size": 9.2, "mean_absolute_difference_in_changes_between_members_as_percent_of_their_mean_size": 68.4}, "RPBE against r²SCAN+rVV10": {"on_each_member's_sign": {"agree": 2, "disagree": 0}, "on_each_pair's_order": {"agree": 1, "disagree": 0}, "mean_difference": -0.08, "mean_absolute_difference_as_percent_of_the_mean_size": 5.9, "mean_absolute_difference_in_changes_between_members_as_percent_of_their_mean_size": 0.0}}}, {"quantity": "the largest rise on the whole way from the reactants to the products, any desorption included, in eV", "methods_and_checks": ["Plane-wave PAW DFT on slabs in the DFT code, with no zero-point terms. A learned potential proposed the structures, r²SCAN+rVV10 converged them, and any other method is a single point on those. This sort of step missed our check against measurements. Against a barrier that we estimated from the measured lifetime of SiH₃ on Si(001) and an assumed prefactor, with zero-point terms added and the lowest of our mechanisms, r²SCAN+rVV10 was 0.34 eV too low (36% of its size). On the same structures the error was 0.34 eV (37%) in HSE06-D3(BJ), 0.53 eV (56%) in rev-vdW-DF2, 0.40 eV (43%) in RPBE. RPBE has no dispersion term, so can put a state that dispersion binds, as it does a large adsorbed molecule, far too high. The methods' agreement is therefore also counted without it."], "members": [{"member": "bridging neighbouring atoms of two dimers in one row (Ge and Ge)", "note": "Its own record lists a doubt.", "r²SCAN+rVV10": 1.46, "HSE06-D3(BJ)": 1.58, "rev-vdW-DF2": 1.4, "RPBE": 1.38}, {"member": "bridging the two atoms of one dimer (Ge and Ge)", "r²SCAN+rVV10": 1.27, "HSE06-D3(BJ)": 1.23, "rev-vdW-DF2": 1.08, "RPBE": 1.19}], "agreement": {"margin": 0.03, "all methods but RPBE": {"on_each_member's_sign": {"agree": 2, "disagree": 0}, "on_each_pair's_order": {"agree": 1, "disagree": 0}}, "all methods": {"on_each_member's_sign": {"agree": 2, "disagree": 0}, "on_each_pair's_order": {"agree": 1, "disagree": 0}}, "HSE06-D3(BJ) against r²SCAN+rVV10": {"on_each_member's_sign": {"agree": 2, "disagree": 0}, "on_each_pair's_order": {"agree": 1, "disagree": 0}, "mean_difference": 0.04, "mean_absolute_difference_as_percent_of_the_mean_size": 5.9, "mean_absolute_difference_in_changes_between_members_as_percent_of_their_mean_size": 84.2}, "rev-vdW-DF2 against r²SCAN+rVV10": {"on_each_member's_sign": {"agree": 2, "disagree": 0}, "on_each_pair's_order": {"agree": 1, "disagree": 0}, "mean_difference": -0.125, "mean_absolute_difference_as_percent_of_the_mean_size": 9.2, "mean_absolute_difference_in_changes_between_members_as_percent_of_their_mean_size": 68.4}, "RPBE against r²SCAN+rVV10": {"on_each_member's_sign": {"agree": 2, "disagree": 0}, "on_each_pair's_order": {"agree": 1, "disagree": 0}, "mean_difference": -0.08, "mean_absolute_difference_as_percent_of_the_mean_size": 5.9, "mean_absolute_difference_in_changes_between_members_as_percent_of_their_mean_size": 0.0}}}, {"quantity": "the reaction energy, in eV"}]}